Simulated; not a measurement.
{"formula": "Sr2Au3ZnGe4", "space_group": "P-4m2", "property": "relaxed structure and formation energy", "method": {"name": "r²SCAN", "program": "our DFT code", "known_error": "On alloys and other crystals with few anions or none in our tests, it missed measured formation enthalpies by 0.05 eV per atom and volumes by 1.5% on average. Its competing phases and elements may have used any of our builds. Put on one zero, their energies agreed within 0.13 meV per atom in nine of ten, but about one magnetic run in fifty ended in another state."}, "notes": ["A learned potential took the relaxation's first steps, and DFT finished it. No distortion of lower symmetry was looked for, except any that an order of spins or orbitals brings, so the crystal may be unstable against one.", "The values with spin–orbit coupling rest on a further run, with no atom moved. All the others leave it out. In our tests on six compounds, our DFT code and VASP differed by 0.01 eV per atom on average in the coupling's effect on the formation energy.", "The hull is built from a list of measured and predicted phases of these elements, in the same method. Most of those were relaxed by a learned potential and then loosely by DFT, which in a few left the potential's cell as it was.", "In our tests the cohesive energies of 22 transition metals missed by 0.4 eV per atom on average, and a compound carries its elements' errors in proportion.", "The states at the Fermi level are averaged over about 0.1 eV.", "A label such as Au1 counts that element's sites, in the structure's order.", "The formation energy is relative to fcc Sr (ferromagnetic in r²SCAN, unlike the real metal; the moments lower that metal by about 8 meV per Sr atom), fcc Au, hcp Zn and diamond Ge.", "Our list of phases has no other structure of this formula, so none was compared."], "structure": {"cell": {"a": 4.411, "c": 10.875}, "sites": [["Sr", "2g", 0, 0.5, 0.2473], ["Au", "1a", 0, 0, 0], ["Au", "2g", 0, 0.5, 0.6335], ["Zn", "1b", 0.5, 0.5, 0], ["Ge", "1c", 0.5, 0.5, 0.5], ["Ge", "1d", 0, 0, 0.5], ["Ge", "2g", 0, 0.5, 0.8677]], "relaxed_in": "r²SCAN", "before_relaxation": {"source": "a calculated one from the Alexandria database", "space_group": "P-4m2", "cell": {"a": 4.469, "c": 10.971}, "sites": [["Sr", "2g", 0, 0.5, 0.2457], ["Au", "1a", 0, 0, 0], ["Au", "2g", 0, 0.5, 0.6347], ["Zn", "1b", 0.5, 0.5, 0], ["Ge", "1c", 0.5, 0.5, 0.5], ["Ge", "1d", 0, 0, 0.5], ["Ge", "2g", 0, 0.5, 0.8688]]}}, "values": {"formation_energy_eV_per_atom": -0.502, "energy_above_hull_meV_per_atom": 13, "cohesive_energy_eV_per_atom": 3.59, "band_gap_eV": 0.0, "states_at_fermi_level_per_eV_per_atom": 0.33, "unenhanced_sommerfeld_coefficient_mJ_per_K2_per_mol_of_atoms": 0.78, "density_g_per_cm3": 8.8, "volume_Å3_per_atom": 21.16, "magnetic_order": "none", "formation_energy_with_spin_orbit_eV_per_atom": -0.518, "band_gap_with_spin_orbit_eV": 0.0, "states_at_fermi_level_with_spin_orbit_per_eV_per_atom": 0.33, "dimensions_of_bonding": 3, "is_polar": false, "nearest_neighbours_Å": {"Au–Ge": 2.55, "Zn–Ge": 2.63, "Sr–Ge": 3.36}, "neighbours": {"Sr": "8 Ge (4 at 3.36 and 4 at 3.52 Å), 6 Au (4 at 3.38 and 2 at 3.48 Å) and 2 Zn at 3.48 Å [1 more Ge at 4.13 Å]", "Au1": "4 Ge at 2.63 Å, 4 Zn at 3.12 Å and 4 Sr at 3.48 Å", "Au2": "5 Ge (1 at 2.55 and 4 at 2.64 Å) and 4 Sr at 3.38 Å", "Zn": "4 Ge at 2.63 Å, 4 Au at 3.12 Å and 4 Sr at 3.48 Å", "Ge1 and Ge2": "4 Au at 2.64 Å, 4 Ge at 3.12 Å and 4 Sr at 3.52 Å [distorted cuboctahedron]", "Ge3": "3 Au (1 at 2.55 and 2 at 2.63 Å), 2 Zn at 2.63 Å and 4 Sr at 3.36 Å"}, "lowest_mixture_of_other_formulas": [{"formula": "Sr2AuGe3", "space_group": "Fmmm", "share_of_atoms": 0.3, "formation_energy_eV_per_atom": -0.722, "structure_is_from": "OQMD"}, {"formula": "Sr2Au6Zn3", "space_group": "R-3c", "share_of_atoms": 0.275, "formation_energy_eV_per_atom": -0.593, "structure_is_from": "the Materials Project"}, {"formula": "Sr2Au4ZnGe3", "space_group": "P-4m2", "share_of_atoms": 0.25, "formation_energy_eV_per_atom": -0.54, "structure_is_from": "Alexandria"}, {"formula": "Ge", "share_of_atoms": 0.175}], "energy_above_that_mixture_meV_per_atom": 13}, "notes_on_the_results": {"notes": ["No lower state came from starting with parallel spins."]}, "run_times": {"relaxation_and_ground_state": ["The learned potential PET-MAD, first guess at the structure, which DFT may not use (10 atoms): 15 s on 4 vCPUs (AMD EPYC).", "Our DFT code, r²SCAN single point, 5 runs (10 atoms): from 10 s (144 k-points, light settings) to 28 s (384 k-points) on 4 vCPUs (AMD EPYC), summing to 99 s.", "Our DFT code, r²SCAN relaxation, 2 runs (10 atoms, 5 steps): 14 s (196 k-points) and 18 s (384 k-points) on 16 vCPUs (AMD EPYC).", "Our DFT code, r²SCAN single point with band energies (10 atoms, 200 k-points, bands at 121 k-points): 15 s on 16 vCPUs (AMD EPYC).", "Our DFT code, r²SCAN single point with density of states (10 atoms, 147 k-points, 1,176-point k-mesh for the density of states): 16 s on 16 vCPUs (AMD EPYC).", "Our DFT code, r²SCAN+SOC single point with density of states (10 atoms, 147 k-points, 1,176-point k-mesh for the density of states): 43 s on 16 vCPUs (AMD EPYC).", "Together these used 36 vCPU-minutes."]}}